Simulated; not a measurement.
{"material": "Pbcn Mo₂C(010) on R32 Ni₃Se₂(11-20)", "family": "joints between two conductors", "design": {"substrate": "Ni3Se2", "film": "Mo2C", "fit": 1}, "method": "One abrupt interface between two stoichiometric slabs in vacuum, at 0 K, with the film strained to the substrate. Indices are on the axes of each space group's standard setting. Each crystal was relaxed beforehand in r²SCAN+rVV10 in VASP. The learned potential PET-MAD ranked its faces and endings, and with D3 chose the arrangement, and but for magnetic metals and some other magnets set the film's thinning and inner displacements and each slab's far face, which DFT holds as they are. r²SCAN+rVV10 in our DFT code (PAW, 480 eV, dipole correction) relaxed up to 6 Å on each side of the interface, and the same atoms of each slab alone, for up to three pairs of endings. The values are those of the pair with the highest work of separation less the cost of its two cuts, which is the potential's less what the bare slabs gain in DFT.", "check_against_measurements": {"summary": "The works were compared with published values for 30 pairs. The 6 pairs of solid elements, whose values rest on estimated surface energies, were 0.27 J/m² off (root mean square), but the 24 of a metal on a carbide, nitride or boride, mostly measured as liquid drops and then raised by 28% (the median by which the solid metals' calculated surface energies exceed their liquids' measured surface tensions), were 1.3 J/m² too high on average, and their differences hardly beat predicting none (1.15 against 1.26 J/m²). The work functions of 41 faces, nearly all of elements, were 0.31 eV off, and 0.11 eV too low on average. Works between other compounds, and the distance, are unchecked. About a fifth of the library was added after this comparison: most of its magnets, ordered alloys and semimetals, every crystal of over 24 atoms, and those with Pr, Nd or a noble gas.", "properties": {"work of separation": {"bar": "missed, with an error in a change of 1.18 J/m², against a bar of 0.45 and 1.44 for predicting no change", "least_change_taken_as_resolved": "1.45 J/m²"}, "contact potential": {"bar": "missed, with an error in a change of 0.41 eV, against a bar of 0.30 and 0.82 for predicting no change", "least_change_taken_as_resolved": "0.45 eV"}}}, "warnings": ["Nothing tests how far the two crystals would react in time, or whether this interface could be grown. Other faces, endings or oxygen contents can give very different values."], "caution": "Some of these results are doubtful; see the notes after them.", "substrate": {"formula": "Ni3Se2", "space_group": "R32", "lattice_lengths_A": [5.96, 5.96, 7.173], "face": "(11-20)", "cells_in_the_ending": 1, "outer_planes_before_relaxing": "Ni, Ni₂ at 0.8 Å, Se₂ at 1.5 Å, Ni at 3.0 Å", "on_the_relaxed_bare_face": "each element's outermost atom lies at a depth of 0.0 Å for Se and 1.0 Å for Ni", "bare_work_function_eV": 4.8}, "film": {"formula": "Mo2C", "space_group": "Pbcn", "lattice_lengths_A": [4.721, 6.046, 5.207], "face": "(010)", "cells_in_the_ending": 1, "outer_planes_before_relaxing": "Mo₂C, Mo₂C at 1.5 Å", "on_the_relaxed_bare_face": "each element's outermost atom lies at a depth of 0.0 Å for C and 0.2 Å for Mo", "note": "The lattice lengths are the unstrained crystal's, and the bare levels the strained film's.", "bare_work_function_eV": 4.5}, "fit": "4 cells of Mo₂C(010) on 4 of Ni₃Se₂(11-20), with [10-1] along [0001], in 98.7 Å² and 176 atoms; the film is strained by +4.3% and −3.7% in the plane and +0.1% along its normal", "values": {"work_of_separation_J_per_m2": 3.78, "shortest_distance_across_A": 1.89, "contact_potential_eV": -0.3}, "standard_errors": {"work_of_separation_J_per_m2": 0.13, "contact_potential_eV": 0.12}, "definitions": {"work_of_separation_J_per_m2": "The energy to part the interface into two relaxed slabs, with the film still strained.", "shortest_distance_across_A": "The shortest distance between an atom of the substrate and one of the film.", "contact_potential_eV": "The film's work function less the substrate's, on the bare faces that join.", "standard_errors": "Rough allowances for tied endings, a field in a slab, charge in r²SCAN's bands or a semimetal's gap on the k-mesh. They aren't statistical, and leave out the method's own error."}, "search": ["the learned potential PET-MAD, with D3's dispersion, relaxed 32 placings of 4 pairs of endings, and has a work of separation of 4.11 J/m² for this one", "Ni₃Se₂ ends, before relaxing and in one cell of its face, in Ni, Ni₂ at 0.8 Å, Se₂ at 1.5 Å, Ni at 3.0 Å", "Mo₂C ends, before relaxing and in one cell of its face, in Mo₂C, Mo₂C at 1.5 Å"], "other_endings": ["in the same DFT with Mo₂C ending in another arrangement of the same planes, which ranks 0.15 J/m² behind: contact potential −0.53 eV and work of separation 3.52 J/m², with a bare work function of 4.27 eV for Mo₂C and C–Ni nearest across (its joined cell's furthest atom, of Ni, moved 1.63 Å; less sure, for a rearranged joined cell, a rearranged bare slab and the start of a reaction or of mixing)", "in the same DFT with Ni₃Se₂ ending in Ni₂, Se₂ at 0.7 Å, Ni at 2.2 Å, Ni₂ at 3.0 Å and Mo₂C ending in another arrangement of the same planes, which ranks 0.74 J/m² behind: contact potential −0.37 eV and work of separation 3.33 J/m², with a bare work function of 4.65 eV for Ni₃Se₂, a bare work function of 4.27 eV for Mo₂C and C–Ni nearest across (its joined cell's furthest atom, of Ni, moved 1.63 Å; less sure, for a rearranged joined cell and the start of a reaction or of mixing)", "another pair of endings ties with the first, in this ranking or in the potential's alone, so its values could have come first"], "bonding": "shortest distance across 1.89 Å (C–Ni, the film's atom first); contacts within 1.17 times their covalent radii and 0.7 Å of both atoms' shortest: C–Ni 8.1 per nm² at 1.89–1.92 Å, Mo–Ni 8.1 per nm² at 2.54–2.88 Å, Mo–Se 8.1 per nm² at 2.69–2.98 Å", "structure": {"cell_A": [[4.093, 5.89, 0.0], [-12.666, 5.89, 0.0], [0.0, 0.0, 35.84]], "symbols": "Se Se Ni Ni Ni Se Se Ni Ni Ni Se Se Ni Ni Ni Se Se Ni Ni Ni Se Se Ni Ni Ni Se Se Ni Ni Ni Se Se Ni Ni Ni Se Se Ni Ni Ni Se Se Ni Ni Ni Se Se Ni Ni Ni Se Se Ni Ni Ni Se Se Ni Ni Ni Se Se Ni Ni Ni Se Se Ni Ni Ni Se Se Ni Ni Ni Se Se Ni Ni Ni Mo Mo C C Mo Mo Mo Mo C C Mo Mo Mo Mo C C Mo Mo Mo Mo C C Mo Mo Mo Mo C C Mo Mo Mo Mo C C Mo Mo Mo Mo C C Mo Mo Mo Mo C C Mo Mo Mo Mo C C Mo Mo Mo Mo C C Mo Mo Mo Mo C C Mo Mo Mo Mo C C Mo Mo Mo Mo C C Mo Mo Mo Mo C C Mo Mo Mo Mo C C Mo Mo Mo Mo C C Mo Mo", "substrate_atoms": 80, "positions_from_the_learned_potential_A": [[-5.34, 7.35, 6.84], [-7.51, 10.31, 6.84], [-7.46, 8.11, 7.61], [-5.39, 9.55, 7.61], [-8.47, 5.89, 8.37], [-5.44, 10.27, 9.85], [-7.42, 7.4, 9.85], [-7.52, 11.05, 10.59], [-5.33, 6.62, 10.59], [-8.52, 8.83, 11.35], [-5.46, 7.32, 12.79], [-7.4, 10.35, 12.79], [-7.5, 8.12, 13.56], [-5.35, 9.55, 13.57], [-8.48, 5.89, 14.52], [-5.19, 10.07, 15.85], [-7.66, 7.6, 15.85], [-7.23, 10.99, 16.2], [-5.61, 6.68, 16.2], [-4.35, 8.48, 17.31], [-1.15, 7.35, 6.84], [-7.41, 4.42, 6.84], [-3.27, 8.11, 7.61], [-5.3, 3.66, 7.61], [-4.28, 5.89, 8.37], [-5.34, 4.38, 9.85], [-3.23, 7.4, 9.85], [-7.43, 5.16, 10.59], [-1.14, 6.62, 10.59], [-4.33, 8.83, 11.35], [-1.17, 7.27, 12.83], [-7.35, 4.48, 12.85], [-3.3, 8.08, 13.44], [-5.31, 3.57, 13.64], [-4.39, 5.82, 14.18], [-5.32, 4.39, 15.94], [-3.32, 7.33, 15.57], [-7.33, 5.0, 17.15], [-2.11, 6.33, 17.29], [-0.86, 7.99, 15.92], [-9.53, 7.35, 6.84], [0.97, 4.42, 6.84], [1.02, 2.22, 7.61], [-9.58, 9.55, 7.61], [-8.57, 11.78, 8.37], [3.04, 4.38, 9.85], [-11.61, 7.4, 9.85], [0.95, 5.16, 10.59], [-9.52, 6.62, 10.59], [-0.04, 2.94, 11.35], [-9.6, 7.3, 12.85], [0.98, 4.51, 12.83], [1.03, 2.32, 13.65], [-9.56, 9.59, 13.44], [-12.55, 5.96, 14.18], [-9.53, 10.34, 15.57], [1.03, 1.5, 15.94], [0.67, 3.79, 15.92], [-9.61, 6.78, 17.15], [-8.5, 9.2, 17.31], [-1.06, 1.46, 6.84], [-3.22, 4.42, 6.84], [-3.17, 2.22, 7.61], [-1.11, 3.66, 7.61], [-0.09, 5.89, 8.37], [-1.15, 4.38, 9.85], [-3.13, 1.51, 9.85], [-3.24, 5.16, 10.59], [-1.05, 0.73, 10.59], [-4.23, 2.94, 11.35], [-1.1, 1.47, 12.83], [-3.19, 4.42, 12.83], [-3.18, 2.19, 13.63], [-1.1, 3.7, 13.63], [-0.09, 5.89, 14.42], [-1.46, 4.6, 15.87], [1.28, 7.18, 15.86], [-3.4, 3.88, 17.25], [1.91, 5.45, 17.29], [-0.89, 2.02, 17.25], [-7.31, 5.24, 28.75], [-9.63, 6.54, 28.75], [-11.08, 5.16, 29.0], [-7.91, 3.68, 27.45], [-5.81, 10.21, 27.39], [-12.25, 6.0, 27.39], [-9.63, 6.74, 25.92], [-7.31, 5.06, 25.92], [-6.42, 8.84, 25.88], [-8.47, 5.89, 24.37], [-12.27, 6.03, 24.38], [-5.79, 10.18, 24.38], [-7.27, 5.03, 22.9], [-9.67, 6.76, 22.9], [-11.08, 5.16, 22.9], [-7.9, 3.69, 21.4], [-5.82, 10.23, 21.35], [-12.24, 5.98, 21.34], [-9.65, 6.73, 19.9], [-7.3, 5.06, 19.9], [-6.42, 8.83, 19.88], [-8.47, 5.89, 18.38], [-12.22, 5.89, 18.46], [-5.92, 10.29, 18.43], [-0.97, 2.3, 28.75], [-3.3, 3.6, 28.75], [-4.74, 2.21, 29.0], [-1.58, 0.74, 27.45], [0.52, 7.26, 27.39], [-5.92, 3.05, 27.39], [-3.3, 3.79, 25.92], [-0.97, 2.11, 25.92], [-0.09, 5.89, 25.88], [-2.13, 2.95, 24.37], [-5.94, 3.08, 24.38], [0.55, 7.23, 24.38], [-0.94, 2.08, 22.9], [-3.33, 3.81, 22.9], [-4.74, 2.21, 22.89], [-1.58, 0.75, 21.39], [0.51, 7.28, 21.34], [-5.9, 3.03, 21.34], [-3.3, 3.77, 19.92], [-0.97, 2.12, 19.91], [-0.09, 5.89, 19.84], [-2.14, 2.94, 18.37], [-5.84, 2.98, 18.4], [0.4, 7.34, 18.37], [-8.43, 9.66, 28.75], [1.91, 5.07, 28.75], [0.47, 3.68, 29.0], [-9.03, 8.1, 27.45], [1.64, 2.84, 27.39], [-0.7, 4.52, 27.39], [1.92, 5.26, 25.92], [-8.43, 9.47, 25.92], [-11.63, 7.36, 25.88], [-9.59, 10.31, 24.37], [-0.72, 4.56, 24.38], [1.67, 2.81, 24.38], [-8.4, 9.44, 22.9], [1.88, 5.29, 22.9], [0.47, 3.68, 22.89], [-9.04, 8.09, 21.4], [1.63, 2.86, 21.33], [-0.7, 4.5, 21.34], [1.9, 5.26, 19.92], [-8.42, 9.46, 19.93], [-11.64, 7.36, 19.85], [3.05, 4.39, 18.4], [-0.58, 4.44, 18.37], [1.56, 2.9, 18.4], [-2.09, 6.72, 28.75], [-4.42, 8.01, 28.75], [-5.86, 6.63, 29.0], [-2.7, 5.16, 27.45], [-4.69, 5.79, 27.39], [-7.04, 7.47, 27.39], [-4.42, 8.21, 25.92], [-2.09, 6.53, 25.92], [-5.3, 4.42, 25.88], [-3.25, 7.37, 24.37], [-7.06, 7.5, 24.38], [-4.67, 5.76, 24.38], [-2.06, 6.5, 22.9], [-4.45, 8.23, 22.9], [-5.86, 6.63, 22.9], [-2.7, 5.15, 21.39], [-4.7, 5.81, 21.34], [-7.03, 7.44, 21.36], [-4.43, 8.21, 19.94], [-2.08, 6.52, 19.92], [-5.3, 4.41, 19.85], [-3.24, 7.39, 18.41], [-6.93, 7.38, 18.43], [-4.73, 5.88, 18.46]], "relaxed_positions_A": [[-5.34, 7.35, 6.84], [-7.51, 10.31, 6.84], [-7.46, 8.11, 7.61], [-5.39, 9.55, 7.61], [-8.47, 5.89, 8.37], [-5.44, 10.27, 9.85], [-7.42, 7.4, 9.85], [-7.52, 11.05, 10.59], [-5.33, 6.62, 10.59], [-8.52, 8.83, 11.35], [-5.45, 7.31, 12.78], [-7.4, 10.35, 12.78], [-7.51, 8.12, 13.56], [-5.34, 9.55, 13.56], [-8.47, 5.89, 14.48], [-5.2, 10.11, 15.85], [-7.65, 7.56, 15.85], [-7.26, 11.0, 16.24], [-5.59, 6.67, 16.24], [-4.36, 8.48, 17.34], [-1.15, 7.35, 6.84], [-7.41, 4.42, 6.84], [-3.27, 8.11, 7.61], [-5.3, 3.66, 7.61], [-4.28, 5.89, 8.37], [-5.34, 4.38, 9.85], [-3.23, 7.4, 9.85], [-7.43, 5.16, 10.59], [-1.14, 6.62, 10.59], [-4.33, 8.83, 11.35], [-1.16, 7.27, 12.83], [-7.34, 4.48, 12.84], [-3.29, 8.08, 13.43], [-5.31, 3.57, 13.67], [-4.39, 5.83, 14.22], [-5.31, 4.39, 15.97], [-3.32, 7.35, 15.57], [-7.29, 4.95, 17.18], [-2.06, 6.36, 17.31], [-0.84, 7.97, 15.93], [-9.53, 7.35, 6.84], [0.97, 4.42, 6.84], [1.02, 2.22, 7.61], [-9.58, 9.55, 7.61], [-8.57, 11.78, 8.37], [3.04, 4.38, 9.85], [-11.61, 7.4, 9.85], [0.95, 5.16, 10.59], [-9.52, 6.62, 10.59], [-0.04, 2.94, 11.35], [-9.6, 7.3, 12.84], [0.98, 4.51, 12.83], [1.03, 2.32, 13.67], [-9.56, 9.59, 13.43], [-12.55, 5.95, 14.22], [-9.53, 10.32, 15.57], [1.03, 1.5, 15.97], [0.66, 3.81, 15.93], [-9.66, 6.83, 17.18], [-8.49, 9.19, 17.34], [-1.06, 1.46, 6.84], [-3.22, 4.42, 6.84], [-3.17, 2.22, 7.61], [-1.11, 3.66, 7.61], [-0.09, 5.89, 8.37], [-1.15, 4.38, 9.85], [-3.13, 1.51, 9.85], [-3.24, 5.16, 10.59], [-1.05, 0.73, 10.59], [-4.23, 2.94, 11.35], [-1.09, 1.47, 12.83], [-3.19, 4.41, 12.83], [-3.19, 2.18, 13.63], [-1.09, 3.7, 13.63], [-0.09, 5.89, 14.47], [-1.48, 4.59, 15.88], [1.29, 7.18, 15.88], [-3.42, 3.86, 17.27], [1.88, 5.42, 17.31], [-0.86, 2.02, 17.27], [-7.31, 5.24, 28.81], [-9.64, 6.54, 28.81], [-11.08, 5.15, 29.07], [-7.92, 3.68, 27.52], [-5.81, 10.2, 27.45], [-12.26, 5.99, 27.45], [-9.64, 6.73, 25.98], [-7.31, 5.05, 25.98], [-6.43, 8.83, 25.95], [-8.47, 5.89, 24.44], [-12.27, 6.02, 24.44], [-5.79, 10.17, 24.44], [-7.29, 5.04, 22.93], [-9.66, 6.74, 22.93], [-11.09, 5.15, 22.97], [-7.91, 3.7, 21.42], [-5.84, 10.2, 21.42], [-12.24, 5.99, 21.4], [-9.66, 6.73, 19.93], [-7.29, 5.05, 19.93], [-6.43, 8.84, 19.89], [-8.47, 5.89, 18.36], [-12.21, 5.9, 18.49], [-5.88, 10.29, 18.46], [-0.98, 2.3, 28.81], [-3.31, 3.59, 28.81], [-4.75, 2.21, 29.07], [-1.58, 0.73, 27.52], [0.52, 7.26, 27.45], [-5.92, 3.05, 27.45], [-3.3, 3.79, 25.98], [-0.98, 2.11, 25.98], [-0.09, 5.89, 25.95], [-2.14, 2.94, 24.44], [-5.94, 3.08, 24.44], [0.54, 7.23, 24.44], [-0.96, 2.09, 22.94], [-3.32, 3.8, 22.94], [-4.75, 2.21, 22.97], [-1.58, 0.74, 21.42], [0.5, 7.26, 21.41], [-5.9, 3.04, 21.4], [-3.3, 3.78, 19.94], [-0.98, 2.11, 19.94], [-0.09, 5.89, 19.89], [-2.14, 2.94, 18.36], [-5.83, 2.99, 18.43], [0.44, 7.32, 18.43], [-8.43, 9.66, 28.81], [1.91, 5.07, 28.81], [0.47, 3.68, 29.07], [-9.04, 8.1, 27.52], [1.64, 2.84, 27.45], [-0.71, 4.52, 27.45], [1.91, 5.26, 25.98], [-8.43, 9.47, 25.98], [-11.64, 7.36, 25.95], [-9.59, 10.31, 24.44], [-0.73, 4.55, 24.44], [1.66, 2.81, 24.44], [-8.41, 9.45, 22.94], [1.89, 5.28, 22.94], [0.47, 3.68, 22.97], [-9.04, 8.08, 21.42], [1.62, 2.84, 21.4], [-0.69, 4.52, 21.41], [1.89, 5.26, 19.94], [-8.42, 9.45, 19.95], [-11.65, 7.37, 19.89], [3.06, 4.4, 18.39], [-0.62, 4.46, 18.43], [1.55, 2.9, 18.43], [-2.1, 6.71, 28.81], [-4.43, 8.01, 28.81], [-5.87, 6.62, 29.07], [-2.7, 5.15, 27.52], [-4.69, 5.78, 27.45], [-7.04, 7.47, 27.45], [-4.42, 8.2, 25.98], [-2.1, 6.52, 25.98], [-5.31, 4.42, 25.95], [-3.26, 7.36, 24.44], [-7.06, 7.5, 24.44], [-4.67, 5.76, 24.44], [-2.08, 6.5, 22.94], [-4.44, 8.22, 22.94], [-5.86, 6.63, 22.97], [-2.7, 5.15, 21.42], [-4.71, 5.79, 21.4], [-7.01, 7.47, 21.42], [-4.44, 8.22, 19.95], [-2.07, 6.52, 19.94], [-5.3, 4.41, 19.89], [-3.24, 7.38, 18.39], [-6.97, 7.38, 18.46], [-4.74, 5.88, 18.5]], "largest_force_eV_per_A": 0.02}, "notes_on_the_results": {"warnings": ["The joined cell has rearranged, moving an atom of Ni in Ni₃Se₂ by 1.8 Å, and another search could end elsewhere.", "Alone, the slab of Ni₃Se₂ has rearranged, moving an atom of Ni by 2.2 Å. Its bare levels are that slab's, and the work is measured against it."]}, "run_times": ["structure search with the learned potential PET-MAD and D3 (176 atoms): 291 s on 16 vCPUs (Intel Xeon).", "r²SCAN+rVV10 relaxation of a slab in our DFT code, 7 runs (80 to 176 atoms): 86 to 1,908 s each on 16 vCPUs (AMD EPYC, Intel Xeon).", "r²SCAN+rVV10 single point of a slab in our DFT code, 7 runs (80 to 176 atoms): 86 to 1,258 s each on 16 vCPUs (AMD EPYC, Intel Xeon)."]}